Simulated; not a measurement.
{"formula": "Lu5Sn3", "space_group": "P6_3/mcm", "property": "relaxed structure and ground state", "method": {"name": "r²SCAN", "program": "VASP 6.6.1", "in_general": "The crystal is relaxed with density functional theory in VASP, a plane-wave PAW code, using r²SCAN, a meta-GGA functional, with spin. DFT starts from a learned potential's guess (PET-MAD or PET-OMat) where that lies near the starting structure, and from the starting structure too where the guess goes far. A few collinear magnetic orders are tried wherever a moment survives, and the relaxation keeps the starting symmetry unless such an order lowers it. All this is at 0 K, for perfectly ordered crystals, without zero-point energy, spin–orbit coupling, a Hubbard U or long-range dispersion forces. VASP gives the energies, forces and stresses, and our own optimiser moves the atoms and the cell, with the stress corrected for the finite cutoff.", "caveats": ["Grey tin, the reference for Sn, really lies about 0.02 eV per atom below white tin, the metal (Mehl et al., arXiv:2010.07168), and r²SCAN makes that 0.13. So a metal's formation energy can be about 0.1 eV too high for each Sn atom, as our fit to measured intermetallics also finds, with a wide scatter. That changes its energy above competing phases only as far as elemental Sn is one of those competing phases."]}, "notes": ["Grey tin, the reference for Sn, really lies about 0.02 eV per atom below white tin, the metal (Mehl et al., arXiv:2010.07168), and r²SCAN makes that 0.13. So a metal's formation energy can be about 0.1 eV too high for each Sn atom, as our fit to measured intermetallics also finds, with a wide scatter. That changes its energy above competing phases only as far as elemental Sn is one of those competing phases."], "values": {"volume_Å3_per_atom": 26.34, "density_g_per_cm3": 9.7, "formation_energy_eV_per_atom": -0.741, "cohesive_energy_eV_per_atom": 4.64, "band_gap_eV": 0.0, "magnetic_order": "none"}, "structure": {"cell": {"a": 8.733, "c": 6.38}, "sites": [["Lu", "4d", "1/3", "2/3", 0], ["Lu", "6g", 0.2371, 0, 0.25], ["Sn", "6g", 0.6053, 0, 0.25]], "relaxed_in": "r²SCAN", "starting_structure": "a calculated one from the Materials Project", "before_relaxation": {"space_group": "P6_3/mcm", "cell": {"a": 8.708, "c": 6.368}, "sites": [["Lu", "4d", "1/3", "2/3", 0], ["Lu", "6g", 0.2373, 0, 0.25], ["Sn", "6g", 0.6054, 0, 0.25]]}}, "notes_on_the_results": {"notes": ["Relaxed Lu₅Sn₃: space group P6_3/mcm, 16 atoms in the primitive cell, 26.34 Å³ per atom, 9.70 g/cm³", "Neighbours: Lu1 has 6 Sn at 3.12 Å and 8 Lu (2 at 3.19 and 6 at 3.76 Å). Lu2 has 5 Sn (2 at 3.01, 1 at 3.21 and 2 at 3.47 Å) and 10 Lu (2 at 3.59, 4 at 3.76 and 4 at 3.80 Å). Sn has 9 Lu at 3.01 to 3.47 Å. The shortest Sn–Sn distance is 3.68 Å.", "Formation energy: −0.741 eV per atom, from hcp Lu (space group P6_3/mmc, ferromagnetic in r²SCAN, unlike the real metal; the moments lower it by about 25 meV per atom) and grey Sn (space group Fd-3m).", "Cohesive energy: 4.64 eV per atom, from free atoms. The elements' own are Lu 4.31, Sn 3.22. These all leave out spin–orbit coupling, which usually lowers a free atom's energy more than a bound one's, and so would probably lower the crystal's cohesive energy.", "Magnetism: no moments. No lower state came from starting with parallel spins. The relaxation ended with a net 0.16 μB in its cell of 16 atoms, which counts as only a trace, so the final run had no spin.", "Band gap (r²SCAN): none, so it is a metal. The density of states at the Fermi level, averaged over about 0.1 eV, is 0.52 per eV per atom."]}, "run_times": {"this_calculation": ["VASP, r²SCAN single point, 2 runs (16 atoms, light settings): 14 min (3×3×3 k-mesh, spin-polarised) and 17 min (80 k-points) on 4 vCPUs (Intel Xeon).", "VASP, r²SCAN single point, 2 runs (16 atoms): 15 min (175 k-points) and 16 min (80 k-points, spin-polarised, light settings) on 16 vCPUs.", "The learned potential PET-OMat, finite-difference Hessian to precondition DFT's relaxation, 2 runs (16 atoms): 8 to 9 s each on 4 vCPUs (AMD EPYC).", "VASP, r²SCAN relaxation, 2 runs (16 atoms, 80 k-points, spin-polarised, 3 steps): 56 to 65 min each on 16 vCPUs (Intel Xeon).", "VASP, r²SCAN single point with band energies (16 atoms, 150 k-points, bands at 47 k-points): 20 min on 16 vCPUs (Intel Xeon).", "Together these used 48 vCPU-hours."]}}